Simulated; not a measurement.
{"formula": "MgZn7Ga12", "space_group": "R-3", "property": "plasma frequency and Fermi velocity", "method": {"name": "r²SCAN", "program": "The DFT code and BoltzTraP2 26.3.1", "known_error": "In our tests on 28 metals, its plasma frequencies missed the measured ones by 13% in the median and were mostly too high, most of all in the magnets Fe and FeSn, at 1.7 and 2.6 times the measured."}, "notes": ["BoltzTraP2 interpolated the bands from 6360 irreducible k-points. The sums over the Fermi surface are at 300 K, without spin–orbit coupling. The plasma frequency is Drude's, unscreened. All electrons are taken to have one mean free path λ, which isn't calculated. Correlations that make electrons heavier are left out."], "structure": {"cell": {"a": 11.093, "c": 9.801}, "sites": [["Mg", "3a", 0, 0, 0], ["Zn", "3b", 0, 0, 0.5], ["Zn", "18f", 0.0051, 0.1383, 0.7276], ["Ga", "18f", 0.0552, 0.7948, 0.9195], ["Ga", "18f", 0.0448, 0.5038, 0.1527]], "relaxed_in": "r²SCAN", "starting_structure": "a calculated one from the Alexandria database"}, "values": {"plasma_frequency_eV": 5.98, "rms_fermi_velocity_1e5_m_per_s": 8.4, "resistivity_times_mean_free_path_1e-16_ohm_m2": 12.4, "lowest_plasma_frequency_eV": 5.86, "highest_plasma_frequency_eV": 6.04, "resistivity_times_mean_free_path_along_best_axis_1e-16_ohm_m2": 12.1, "resistivity_times_mean_free_path_along_worst_axis_1e-16_ohm_m2": 13.0}, "ground_state": {"method": "r²SCAN", "program": "dft", "energy_above_hull_meV_per_atom": 109, "magnetic_order": "none"}, "notes_on_the_results": {"notes": ["The plasma frequency is 6.04 eV in the ab plane and 5.86 along c, with a root mean square of 5.98. On their own k-mesh, these sums have 0.34 states per eV and atom at the Fermi level.", "The resistivity times λ is 12.1 × 10⁻¹⁶ Ω m² in the ab plane and 13.0 along c, with a harmonic mean of 12.4."]}, "run_times": {"this_property": ["r²SCAN single point with band energies, 15 runs (20 atoms, 144 k-points): from 11 s (bands at 46 k-points) to 3.2 min (bands at 1,590 k-points) on 16 vCPUs, summing to 18 min.", "BoltzTraP2, band interpolation and Boltzmann transport, 5 runs (20 atoms, 8 bands): from 5 s (46 irreducible k-points) to 26 s (2,446 irreducible k-points) on 4 vCPUs (AMD EPYC), summing to 54 s.", "BoltzTraP2, band interpolation and Boltzmann transport (20 atoms, 8 bands, 6,360 irreducible k-points): 2.1 min on 32 vCPUs (Intel Xeon).", "Together these used 6.0 vCPU-hours."]}}